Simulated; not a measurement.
{"step": "Al(CH3CH(CH2)CH3)F* → AlF* + CH3CH(CH2)CH3*", "abbreviations": {"CH3CH(CH2)CH3": "isobutyl, C4H9"}, "face": "RhAl(110)", "about": "Part of a network of reactions for the thermal atomic layer deposition of RhAl on itself. The slab was cut from the crystal at rev-vdW-DF2's lattice (a = 2.990 Å), and is 6.4 Å thick, with its lowest 50% of atoms held and Al and Rh outermost. In rev-vdW-DF2 it had the lowest surface energy of 8 endings of 5 low-index faces that aren't polar, each in its smallest cell, at chemical potentials midway between those of the film's equilibria with its two neighbouring solids. In rev-vdW-DF2's tests of this slab with Cl, CO and an adatom, a finer k-mesh than the energies' moved an energy of adsorption by up to 0.04 eV (2.3%), a wider cell (where the site was the same) by 0.009 eV (0.5%), and more held layers by 0.06 eV (3.7%), where the percentages are of those energies' mean size.", "method": "Plane-wave PAW DFT in our DFT code. rev-vdW-DF2 made the structures and vibrations, from starts that learned potentials proposed, and r²SCAN+rVV10, optB88-vdW and RPBE are single points on those structures. optB88-vdW is close kin to rev-vdW-DF2, so their agreement shows little, and RPBE has no dispersion, so it binds large fragments too weakly. A star marks what is adsorbed. Each fragment is alone in its cell on a clean face, where a film that grows is crowded and rough. Energies are electronic, with no zero-point energy unless they say so. The slab is Al32Rh32, with its lowest 32 atoms held, in a cell of 1.01 nm² by 27.5 Å, with a dipole correction. Its k-mesh is 2×2 shifted for structures and 3×3 for energies, which are extrapolated from a Gaussian smearing of 0.2 eV. Each energy had a search for lower electronic states. rev-vdW-DF2's also tested for a magnet, and the other methods have spin only where it found one. Wavenumbers are with the slab held still, so by the reduced mass the stretch of a bond to one of its atoms is too low, by up to about half where that atom is much the lighter. Reactants and products are each at their lowest found, and apart, from runs that aren't among those timed here. Atoms count as bonded within 1.22 times the sum of their covalent radii plus 0.1 Å, and hollows of different stacking aren't told apart.", "search": "The learned potential PET-MAD began 18 scans and 40 guesses with the bonds half made, and refined the lowest, which it also tried at 24 other places. Another learned potential climbed from 32 copies of the lowest tops. DFT tried 4 of the lowest paths, and a lower one may exist. Moves between sites and conformers are taken to be faster than the step. One calculator jumped between all these structures, which is the likely cause of any warning on its trajectory's energy.", "known_errors": ["Against 15 barriers of small molecules on Ru, Rh, Ir and NiAl, derived from measurements (three are those of functionals that match molecular beams, one of them RPBE), the mean absolute error was 0.41 eV (46% of the mean size) in rev-vdW-DF2, 0.50 (55%) in r²SCAN+rVV10, 0.35 (39%) in optB88-vdW and 0.16 (18%) in RPBE. On average rev-vdW-DF2 put the 7 from the gas 0.56 eV (77%) too low, the 5 splittings on the surface 0.29 eV (31%) too low and the 3 recombinations 0.28 eV (22%) too high. In rev-vdW-DF2, 29 differences between them of over 0.2 eV (0.87 on average) were 58% off, and 86% had the right sign. So rev-vdW-DF2 missed our pass mark (0.2 eV and 25%, with differences under 50% off and 85% right in sign). RPBE met it. Trends between faces are barely tested. No measured case had a halogen, a precursor or a large ligand, or was on Mo or a silicide.", "In all 26 whole reactions that were checked against tabulated enthalpies (of metal halides, carbonyls and RuO₄), all four methods put the way from the gaseous precursor to the film too far uphill, by a mean 1.6 to 1.9 eV a molecule (47% to 57% of the mean size). Their spread doesn't show this error, and how it's shared among the steps is unknown.", "A random 162 steps were searched again on PET-MAD alone, about three times as hard and from another seed. In rev-vdW-DF2 its top was over 0.1 eV lower (about 14% of a typical barrier) in 24, and that much higher in 11. Only 10 of the lower ones were converged saddles that lead to the products, and those were at most 0.5 eV lower.", "As a test of the program alone, VASP made r²SCAN+rVV10 single points on the same structures for 1099 steps of smaller fragments without spin. Its barriers differed from our DFT code's by a mean 0.004 eV (0.6% of their mean size), and by at most 0.03."], "outcome": "The top is a saddle that was converged on DFT's forces, with a negative curvature along its mode. DFT relaxations from its two sides gave the structures before and after it. Those could stop at 0.05 eV/Å, so either may be a shelf and no true minimum.", "top_above_the_reactants_eV": {"rev-vdW-DF2": 0.52, "r²SCAN+rVV10": 0.43, "optB88-vdW": 0.6, "RPBE": 0.84, "range": "0.41 eV, 69% of their mean size (0.17 eV without RPBE)"}, "reaction_energy_eV": {"rev-vdW-DF2": 0.12, "r²SCAN+rVV10": 0.09, "optB88-vdW": 0.22, "RPBE": 0.27, "range": "0.18 eV, 103% of their mean size (0.13 eV without RPBE)", "signs": "agree"}, "rates": {"about": "By transition-state theory, at kT/h over the highest in free energy of the top and the two sides, with no tunnelling, diffusion or count of equivalent paths. Where two fragments meet, a constant is per site, and is to be multiplied by both coverages. The adsorbate's atoms vibrate harmonically on a rigid slab, with imaginary modes and those under 50 cm⁻¹ raised to that, which understates the entropy of what is loosely bound.", "°C": [200, 300, 400], "forward": {"rev-vdW-DF2_zero_point_change_to_the_top_eV": -0.07, "rev-vdW-DF2_prefactor_over_the_top_at_300_°C_per_s": "2.1e+12", "log10_rate_constant_per_s": {"rev-vdW-DF2": [7.5, 8.4, 9.0], "r²SCAN+rVV10": [8.5, 9.2, 9.7], "optB88-vdW": [6.6, 7.7, 8.4], "RPBE": [4.1, 5.6, 6.6], "range": [4.4, 3.6, 3.1], "range_without_RPBE": [1.9, 1.5, 1.3]}}, "backward": {"rev-vdW-DF2_zero_point_change_to_the_top_eV": -0.05, "rev-vdW-DF2_prefactor_over_the_top_at_300_°C_per_s": "1.0e+12", "log10_rate_constant_per_s": {"rev-vdW-DF2": [8.2, 8.9, 9.4], "r²SCAN+rVV10": [8.9, 9.5, 9.8], "optB88-vdW": [8.5, 9.1, 9.5], "RPBE": [6.5, 7.4, 8.1], "range": [2.4, 2.1, 1.7], "range_without_RPBE": [0.7, 0.6, 0.4]}}}, "in_rev-vdW-DF2": {"apart": {"Al(CH3CH(CH2)CH3)F*": "Al to 2 Al and 2 Rh; F to 1 Al", "AlF*": "Al to 2 Al and 2 Rh", "CH3CH(CH2)CH3*": "C to 1 Rh"}, "along_the_path": {"before": {"eV_against_the_top_on_the_structures_mesh": -0.54, "parting_Al1–C2_Å": 1.97, "bonded": "Al to 2 Al and 2 Rh; F to 1 Al"}, "top": {"eV_against_the_top_on_the_structures_mesh": 0.0, "parting_Al1–C2_Å": 2.6, "bonded": "Al to 2 Al and 2 Rh; C to 1 Al"}, "after": {"eV_against_the_top_on_the_structures_mesh": -0.18, "parting_Al1–C2_Å": 3.42, "bonded": "Al to 2 Al and 2 Rh; C to 1 Al and 1 Rh"}}, "at_the_top": {"bonds_to_the_slab_Å": {"Al1–Rh(s)": [2.45, 2.48], "Al1–Al(s)": [2.62, 3.02], "C2–Al(s)": [2.13]}, "own_bonds_Å": {"C2–C5": 1.54, "C5–H6": 1.14, "C5–C7": 1.53, "C5–C11": 1.52, "Al1–F15": 1.67}, "bader_charge_e": 0.33, "bader_charges_e": {"Al1": 1.91, "C2": -0.7, "C5": 0.07, "C7": 0.02, "C11": 0.01, "F15": -0.88}, "work_function_eV": {"clean": 5.05, "with_it": 4.93}, "d_band_centre_of_the_bonded_atoms_when_clean_eV": -1.61, "largest_move_of_a_slab_atom_Å": 0.12, "wavenumbers_cm-1": "128i 61 69 86 99 105 150 170 188 234 243 252 304 374 402 487 538 801 805 876 914 937 967 1033 1116 1138 1166 1220 1262 1339 1347 1367 1423 1426 1440 1447 2426 2584 2856 2917 2923 2979 2985 2997 3006", "structure_Å": "Al1 0.00 0.00 1.82; C2 1.97 -1.66 2.12; H3 1.20 -1.71 2.92; H4 2.08 -2.77 1.90; C5 3.30 -1.16 2.70; H6 4.02 -0.98 1.83; C7 3.98 -2.21 3.59; H8 4.96 -1.86 3.94; H9 4.12 -3.16 3.05; H10 3.35 -2.42 4.47; C11 3.15 0.17 3.43; H12 2.70 0.94 2.79; H13 2.49 0.05 4.30; H14 4.13 0.54 3.77; F15 -0.24 0.20 3.46; Al(s) -1.92 1.42 -0.02; Al(s) 1.64 -1.08 0.09; Rh(s) 0.68 1.37 -0.13; Rh(s) -1.03 -1.03 -0.15"}}, "run_times": ["a search for a fragment's poses with the learned potential PET-MAD (79 atoms): 567 s on 16 vCPUs (AMD EPYC).", "a search for a step's saddles with the learned potential PET-MAD (79 atoms): 1,291 s on 16 vCPUs (Intel Xeon).", "rev-vdW-DF2 search for a saddle and its ends in our DFT code, with the learned potential PET-MAD choosing the steps, 2 runs (79 atoms): 362 to 560 s each on 16 vCPUs (AMD EPYC).", "rev-vdW-DF2 relaxation of a slab in our DFT code (64 atoms): 21 s on 16 vCPUs (AMD EPYC).", "rev-vdW-DF2 single point on a slab in our DFT code, with a search for lower electronic states, 3 runs (64 to 79 atoms): 18 to 280 s each on 16 vCPUs (AMD EPYC, Intel Xeon).", "r²SCAN+rVV10 single point on a slab in our DFT code, with a search for lower electronic states, 2 runs (64 to 79 atoms): 151 to 234 s each on 16 vCPUs (Intel Xeon).", "optB88-vdW single point on a slab in our DFT code, with a search for lower electronic states, 2 runs (64 to 79 atoms): 44 to 65 s each on 16 vCPUs (Intel Xeon).", "RPBE single point on a slab in our DFT code, with a search for lower electronic states, 2 runs (64 to 79 atoms): 25 to 136 s each on 16 vCPUs (AMD EPYC, Intel Xeon).", "searches for saddles and their ends with a learned potential, and not DFT (79 atoms): 30 s on one shared H100.", "rev-vdW-DF2 force constants of an adsorbate by finite differences in our DFT code, 3 runs (79 atoms): 305 to 763 s each on 16 vCPUs (AMD EPYC, Intel Xeon)."]}